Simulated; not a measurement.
{"formula": "C18H12F3NO3", "space_group": "P-1", "property": "Bader charges", "method": {"name": "r²SCAN+rVV10, with Bader's analysis of the density", "program": "our DFT code", "known_error": "In our tests on over 100 crystals, our DFT code's and VASP's mean charges of an element differed by 0.01 e in the median, and by about 0.3 e at most, in perchlorates, where our DFT code's match a calculation with all the electrons."}, "notes": ["Sites are numbered by element in the order of the structure's list, and are given only where an element's atoms differ by 0.05 e or more.", "A Bader charge is not an oxidation state: in a salt it's usually smaller, and in an alloy it also counts how the atoms share the space.", "Our own script averages the atoms' charges, and gives any maximum of the density on a bond between two like atoms of a non-metal or metalloid to those atoms.", "The remaining notes are on the crystal's structure and ground state.", "In a crystal of molecules, the gap in r²SCAN+rVV10 was typically 35 to 45% narrower than by G₀W₀ in our tests."], "caution": "The crystal's structure or ground state is in some doubt; see the notes after the results.", "values": {"mean_charges_e": {"C": 0.33, "H": 0.08, "O": -1.19, "N": -1.31, "F": -0.68}, "charges_of_unlike_sites_e": {"C1": 0.4, "C2": 1.82, "C3": 2.11, "C4": 0.07, "C5": 1.52, "C6": -0.05, "C7": -0.02, "C8": -0.03, "C9": -0.02, "C10": -0.06, "C11": 0.02, "C12": -0.03, "C13": -0.02, "C14": -0.01, "C15": -0.03, "C16": 0.34, "C17": -0.05, "C18": -0.02, "H1": 0.11, "H2": 0.07, "H3": 0.06, "H4": 0.05, "H5": 0.06, "H6": 0.09, "H7": 0.1, "H8": 0.09, "H9": 0.09, "H10": 0.12, "H11": 0.1, "H12": 0.05, "O1": -1.14, "O2": -1.23, "O3": -1.21}, "mean_basin_volumes_Å3": {"C": 9.7, "H": 6.3, "O": 17.3, "N": 10.5, "F": 15.0}}, "structure": {"cell": {"a": 6.572, "b": 9.479, "c": 12.165, "alpha": 77.01, "beta": 84.3, "gamma": 80.77}, "sites": [["C", "2i", 0.0245, 0.3149, 0.3617], ["C", "2i", 0.0795, 0.7177, 0.9517], ["C", "2i", 0.1534, 0.8747, 0.5872], ["C", "2i", 0.1737, 0.3965, 0.3184], ["C", "2i", 0.1651, 0.6376, 0.5739], ["C", "2i", 0.2466, 0.8378, 0.3086], ["C", "2i", 0.2703, 0.6925, 0.8768], ["C", "2i", 0.2327, 0.8703, 0.192], ["C", "2i", 0.3414, 0.5512, 0.8613], ["C", "2i", 0.397, 0.1735, 0.8342], ["C", "2i", 0.3651, 0.3595, 0.2551], ["C", "2i", 0.3828, 0.2062, 0.7178], ["C", "2i", 0.3764, 0.808, 0.8242], ["C", "2i", 0.4416, 0.2173, 0.2408], ["C", "2i", 0.4385, 0.8001, 0.3545], ["C", "2i", 0.4614, 0.7672, 0.4802], ["C", "2i", 0.4106, 0.8653, 0.1202], ["C", "2i", 0.4789, 0.4736, 0.2052], ["H", "2i", 0.1415, 0.5066, 0.3341], ["H", "2i", 0.1059, 0.8453, 0.3628], ["H", "2i", 0.0822, 0.8998, 0.1577], ["H", "2i", 0.2577, 0.1782, 0.8898], ["H", "2i", 0.2331, 0.2374, 0.6821], ["H", "2i", 0.2574, 0.4616, 0.9013], ["H", "2i", 0.3597, 0.1265, 0.2797], ["H", "2i", 0.3179, 0.9181, 0.8337], ["H", "2i", 0.4222, 0.583, 0.2176], ["H", "2i", 0.4427, 0.3386, 0.4952], ["H", "2i", 0.4639, 0.1491, 0.4974], ["H", "2i", 0.4004, 0.8906, 0.0294], ["O", "2i", 0.0223, 0.1719, 0.3544], ["O", "2i", 0.1923, 0.9968, 0.5765], ["O", "2i", 0.2248, 0.5213, 0.5475], ["N", "2i", 0.2667, 0.7599, 0.547], ["F", "2i", 0.0343, 0.8578, 0.9631], ["F", "2i", 0.089, 0.315, 0.0868], ["F", "2i", 0.097, 0.6342, 0.0572]], "relaxed_in": "r²SCAN+rVV10", "starting_structure": "a measured one from the Crystallography Open Database"}, "ground_state": {"method": "r²SCAN+rVV10", "program": "our DFT code", "energy_above_hull_meV_per_atom": 267, "magnetic_order": "none"}, "notes_on_the_results": {"notes": ["The remaining notes are on the crystal's structure and ground state.", "The crystal's relaxation moved far from the starting structure.", "Its volume ends 9% smaller than in the measured structure from which it began. The calculation leaves out thermal and zero-point expansion."]}, "run_times": {"this_property": ["Our DFT code, r²SCAN+rVV10 single point with Bader charges (74 atoms, 64 k-points): 97 s on 16 vCPUs (Intel Xeon)."]}}